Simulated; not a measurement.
{"formula": "CdGa4P4S", "space_group": "R3m", "property": "point defect", "of": {"defect": "S vacancy"}, "method": {"name": "HSE06 supercell at one k-point, with the atoms held where r²SCAN left them after a search in PBEsol, and corrected for its size", "program": "VASP 6.6.1, with our DFT code for the band gap and the permittivities, and pydefect 0.10.1 for the correction", "known_error": "Seven anion vacancies' levels were 0.5 eV from measured ones on average."}, "notes": ["Charges from +2 to −2 were calculated, in a supercell of 70 atoms whose images lie 10.3 Å apart. There, at one mean-value k-point, away from Γ, VASP relaxed 13 defect structures with PBEsol, and then, with r²SCAN, the best at each charge that the defect held. A relaxation stops, often at its first step in the second functional, once it is predicted to gain under 4 meV more in the first or 8 meV in the second, and that gain is counted. One that runs out of steps may have up to 50 meV left. The size correction (after Kumagai and Oba) uses a static permittivity of 11.1 to 11.2 by axis.", "The remaining notes are on the crystal's structure and ground state.", "The gap in r²SCAN is typically 20 to 30% too narrow, by our tests."], "caution": "Some of these results are doubtful; see the notes after them.", "structure": {"cell": {"a": 3.885, "c": 48.454}, "sites": [["Cd", "3a", 0, 0, 0], ["Ga", "3a", 0, 0, 0.1969], ["Ga", "3a", 0, 0, 0.4007], ["Ga", "3a", 0, 0, 0.5947], ["Ga", "3a", 0, 0, 0.7988], ["P", "3a", 0, 0, 0.0516], ["P", "3a", 0, 0, 0.2459], ["P", "3a", 0, 0, 0.4497], ["P", "3a", 0, 0, 0.8478], ["S", "3a", 0, 0, 0.6421]], "relaxed_in": "r²SCAN", "starting_structure": "a calculated one, made by putting other elements into a structure from the Materials Project or the Crystallography Open Database and relaxing it with the learned potential PET-OMat"}, "values": {"host_band_gap_eV": 2.36, "stable_charges": null, "transition_levels": [{"charges": "+2/0", "above_valence_band_eV": null, "below_conduction_band_eV": null}, {"charges": "0/-1", "above_valence_band_eV": null, "below_conduction_band_eV": null}, {"charges": "-1/-2", "above_valence_band_eV": null, "below_conduction_band_eV": null}]}, "ground_state": {"method": "r²SCAN", "program": "our DFT code", "energy_above_hull_meV_per_atom": 21, "magnetic_order": "none"}, "notes_on_the_results": {"notes": ["VASP then ran HSE06 on four of the defect's structures and on the perfect cell, with the atoms held. Those are the states that were stable in r²SCAN or might become so, and the hybrid hasn't tested any other charge. The valence-band top is the perfect cell's highest level, moved by r²SCAN's step from its k-point to the true top, and the gap of 2.4 eV is HSE06's by our DFT code.", "As the Fermi level rises through the gap, the defect's charge seems to go from +2 to 0, then −1, then −2. (+2/0) isn't settled: at a charge of +1, not every starting structure settled in the search for a distortion that traps its electron. Whatever that state's energy, the charges +2 and 0 cross 0.26 eV above the valence-band top and 2.10 eV below the conduction-band bottom. The charge of 0 may not be stable at all, since the state at a charge of +1 may lie lower. (0/−1) isn't settled, and came out 1.58 eV above the valence-band top and 0.78 eV below the conduction-band bottom. (−1/−2) isn't settled, and came out 2.01 eV above the valence-band top and 0.35 eV below the conduction-band bottom.", "Counting from the valence-band top, the study from r²SCAN's energies, in the same gap, has (+2/0) unsettled at 0.14 eV; (0/−1) at 1.46 eV; (−1/−2) at 1.91 eV.", "At a charge of +2, its nearest Ga (at first 2.30 Å away) moves about 0.45 Å outwards, and its 3 nearest Cd (at first 2.54 Å away) move about 0.3 Å outwards. At a charge of 0, its nearest Ga (at first 2.30 Å away) moves about 0.1 Å inwards, and its 3 nearest Cd (at first 2.54 Å away) move about 0.5 Å inwards. At a charge of −1, with one unpaired electron and 41% of the atoms' spin on one Ga, its nearest Ga (at first 2.30 Å away) moves about 0.25 Å inwards, and its 3 nearest Cd (at first 2.54 Å away) move about 0.55 Å inwards. At a charge of −2, its nearest Ga (at first 2.30 Å away) moves about 0.35 Å inwards, and its 3 nearest Cd (at first 2.54 Å away) move by 0.4 to 0.9 Å inwards.", "Not every starting structure settled in the search for a distortion that traps an electron at a charge of +2, so a lower state at a charge of +1 may have been missed."]}, "run_times": {"this_property": ["Our DFT code, r²SCAN single point (10 atoms, 49 k-points): 6 s on 4 vCPUs (Intel Xeon Platinum 8375C).", "Our DFT code, HSE06 single point with band energies (10 atoms, 49 k-points, bands at 1 k-point): 39 s on 16 vCPUs (AMD EPYC).", "Our DFT code, r²SCAN single point with band energies (10 atoms, 121 k-points, bands at 4 k-points): 23 s on 4 vCPUs (Intel Xeon Platinum 8259CL).", "Our DFT code, r²SCAN DFPT Γ-point phonons, permittivity and Born charges with their ground state (10 atoms, 100 k-points, 675-point k-mesh for the density and further k-points of its own for the field's response): 76 s on 16 vCPUs (Intel Xeon).", "pydefect, finite-size charge corrections, 19 runs: 2 to 4 s each on 4 vCPUs (AMD EPYC), summing to 48 s.", "Its runs, timed or not, include those on the perfect crystal, and the semilocal search for the defect's structures."]}}